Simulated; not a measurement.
{"formula": "LaCuSi", "space_group": "P-6m2", "property": "optical response and colour of a metal", "method": {"name": "r²SCAN", "program": "dft", "known_error": "In our tests on 21 metals, its reflectance near 633 nm missed the measured one by 4 percentage points in the median, but by 19 to 28 in copper, TiN and AuAl₂, and in an earlier test by 38 in VN."}, "notes": ["The spectrum is that of independent particles, without local fields or spin–orbit coupling. The free electrons' damping isn't calculated, but taken as 0.1 eV. The transitions between bands are smeared by 0.1 eV, and their lifetimes, which would smooth peaks and dips, are left out.", "A reflectance is a flat surface's at normal incidence, and the colour is that of its mirror reflection in daylight. They and ε are means over polarisations. The film is free-standing and has that mean ε, and the sunlight is AM1.5G. The sphere is far smaller than the wavelength, and a value for a range is a mean over photon energy. The dip is the lowest clear local minimum from 390 to 750 nm, and its place is only rough.", "r²SCAN puts the filled d bands of Cu too high, so any transitions from them begin too low, in a true metal by some tenths of an eV. r²SCAN misplaces the f levels of La, so the transitions from or to them are unreliable.", "The lowest plasmon is taken as the first energy at which ε₁ rises through zero with an ε₂ under 2, or under 5 if that zero is sharp. The strongest peak of energy loss can lie far higher. Over 8 eV ε₁ often grazes zero, so the plasmon can be many eV wide, and another zero could have counted. Its energy hasn't been tested against measurement."], "structure": {"cell": {"a": 4.173, "c": 4.263}, "sites": [["La", "1a", 0, 0, 0], ["Cu", "1d", "1/3", "2/3", 0.5], ["Si", "1f", "2/3", "1/3", 0.5]], "relaxed_in": "r²SCAN", "starting_structure": "a calculated one from the Materials Project"}, "values": {"unscreened_plasma_energy_of_free_electrons_eV": 2.63, "least_unscreened_plasma_energy_over_polarisations_eV": 1.74, "polarisation_of_plasmon_and_onset": "across c", "lowest_plasmon_eV": 13.37, "interband_onset_eV": null, "reflectance_percent": {"450 nm": 43, "550 nm": 42, "633 nm": 44, "650 nm": 44}, "permittivity_at_633_nm": {"ε1": 3.0, "ε2": 14}, "dip_in_reflectance": {"wavelength_nm": 520, "reflectance_percent": 39}, "interband_ε2": {"0.5 eV": 21, "0.75 eV": 23, "1 eV": 38, "1.25 eV": 37, "1.5 eV": 15, "2 eV": 13, "3 eV": 10, "5 eV": 9.1}, "colour_CIELAB": {"L*": 71, "a*": 3, "b*": -1, "C*": 4}, "sunlight_absorbed_by_an_opaque_piece_percent": 50, "daylight_through_a_10_nm_film_percent": 35, "width_of_hyperbolic_range_eV": 0.0, "absorption_of_a_small_sphere_in_water_um2_per_um3": {"400 to 700 nm": 17, "700 to 1350 nm": 6.6}, "mean_interband_ε2_from_800_to_2500_nm": 28}, "ground_state": {"method": "r²SCAN", "program": "dft", "energy_above_hull_meV_per_atom": 12, "magnetic_order": "none"}, "notes_on_the_results": {"notes": ["The free electrons' plasma energy is 2.63 eV (3.0 across c and 1.7 along c). The plasmon is given for light polarised across c, where the crystal conducts best. That polarisation's ε₁ first rises through zero at 0.47 eV, but with an ε₂ of 34 that is too damped to count as a plasmon. The lowest zero that is sharp, or has little loss, is the plasmon at 13.37 eV.", "Up to 8 eV, the mean ε₂ of the transitions between bands has local peaks of 44 at 1.1 eV and 9.6 at 4.9 eV. For light polarised across c, the ε₂ of the transitions between bands is already over 1 at 0.3 eV, the lowest energy that is looked at, so no onset is given. A clear window, in which it stays under 1 just above the plasmon, is looked for only where the plasmon lies under 5 eV.", "The absorption of a small sphere of it in water has no strong, clear peak between 0.5 and 5 eV, but rises to 50 μm² per μm³ by 5 eV. The sphere's plasmon needs ε₁ near −3.5 and a small ε₂.", "From 4.84 eV to 5.35 eV, ε₁ is negative for one polarisation and positive for another, and that is the widest of several such stretches. But to count as hyperbolic it has to be larger in size than ε₂ in both, and no such range is 0.05 eV wide. Within that stretch it comes nearest at 4.95 eV, where ε is 1.4 + 8.9i across c and −1.7 + 10i along c.", "The remaining notes are on the crystal's structure and ground state.", "The crystal lies 12 meV per atom above another structure of this formula, a measured one (COD 1542213) in space group P6_3/mmc."]}, "run_times": {"this_property": ["r²SCAN single point with independent-particle optics (3 atoms, 1,210 k-points, 49 bands, k·p interpolation between the k-points): 35 s on 4 vCPUs (AMD EPYC)."]}}